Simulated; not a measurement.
{"material": "amorphous Ge₂₂As₁₉Se₃₁Te₂₈", "nominal_atomic_percent": {"As": 19.0, "Ge": 22.0, "Se": 31.0, "Te": 28.0}, "how_its_cells_were_made": "A learned potential (a NEP) cooled 6 melts of about 100 atoms (starting temperature 1200 K) at 0.7 K/ps, under 0.3 GPa, and another, PET-MAD, annealed them. VASP, in r²SCAN+rVV10 without spin, then relaxed each glass's atoms and volume at 0 K. The melts were cooled under a load, which was chosen to bring six trial glasses near their measured densities. So fast a quench leaves more disorder than a real glass has, and the composition may really crystallise or unmix.", "cell": "Number 3 of 6. One cell's values scatter about the glass's.", "atoms_in_the_cell": {"As": 18, "Ge": 21, "Se": 30, "Te": 27}, "structure": {"method": "A learned potential's quench, last relaxed in r²SCAN+rVV10 by our DFT code.", "cubic_cell_side_angstrom": 14.32, "positions_angstrom": {"As": [[8.23, 0.78, 3.93], [1.74, 12.52, 13.89], [7.09, 10.19, 1.12], [5.86, 3.92, 2.9], [4.55, 6.28, 14.3], [7.93, 10.08, 5.89], [13.17, 10.27, 13.7], [10.83, 9.34, 14.18], [9.7, 13.6, 10.47], [2.21, 6.05, 4.54], [10.98, 1.17, 0.76], [4.96, 5.27, 12.05], [4.83, 12.8, 9.46], [10.68, 0.26, 3.72], [3.79, 8.51, 11.04], [13.53, 13.67, 8.82], [0.73, 7.14, 6.19], [13.81, 0.98, 6.98]], "Ge": [[8.31, 6.7, 2.42], [0.03, 6.53, 10.16], [11.65, 4.85, 2.72], [8.07, 0.5, 6.37], [3.17, 11.03, 6.45], [4.13, 13.15, 13.49], [2.31, 2.73, 3.25], [13.55, 7.92, 3.11], [3.39, 0.3, 10.38], [10.64, 9.62, 2.35], [11.97, 4.78, 12.6], [8.09, 3.26, 3.75], [10.32, 11.48, 11.57], [4.32, 11.63, 2.73], [13.72, 3.2, 8.28], [10.57, 11.97, 7.45], [10.55, 7.65, 9.96], [10.54, 3.04, 6.34], [7.37, 5.5, 9.58], [10.27, 1.51, 12.74], [5.75, 3.02, 8.65]], "Se": [[9.86, 1.23, 7.72], [9.89, 7.78, 3.77], [8.35, 0.13, 12.29], [4.29, 0.96, 12.47], [9.72, 11.51, 13.88], [5.91, 1.04, 7.32], [12.67, 11.1, 11.49], [9.78, 3.78, 12.4], [11.78, 2.3, 4.47], [2.81, 11.71, 8.72], [9.15, 6.47, 8.39], [10.17, 9.66, 6.57], [5.7, 5.26, 7.86], [0.67, 4.35, 3.84], [9.16, 4.46, 1.76], [12.92, 6.81, 5.15], [11.17, 12.71, 5.08], [12.77, 10.18, 3.26], [11.77, 4.46, 7.72], [8.72, 4.43, 5.71], [10.63, 6.86, 12.12], [12.59, 6.77, 1.25], [7.9, 7.98, 0.45], [0.94, 11.2, 5.55], [7.52, 3.19, 10.2], [3.12, 6.22, 10.85], [11.64, 0.66, 10.98], [5.37, 9.48, 2.7], [12.6, 7.86, 8.85], [6.74, 6.78, 11.46]], "Te": [[1.97, 0.71, 6.32], [4.06, 8.73, 13.68], [0.67, 0.53, 0.36], [3.27, 2.67, 9.37], [8.93, 9.72, 10.29], [6.33, 9.1, 7.93], [6.19, 6.33, 3.87], [1.34, 9.47, 10.82], [1.83, 8.03, 2.89], [8.81, 11.41, 2.87], [12.56, 13.41, 0.57], [1.24, 0.41, 3.58], [1.23, 5.11, 7.82], [2.11, 5.27, 0.06], [4.4, 2.87, 4.81], [13.88, 3.71, 10.88], [5.61, 13.36, 1.29], [4.09, 8.59, 6.42], [0.07, 8.03, 12.85], [5.3, 11.55, 11.75], [1.88, 11.27, 1.83], [7.78, 12.36, 7.31], [0.91, 13.9, 10.82], [13.85, 11.28, 7.69], [12.71, 3.09, 0.88], [3.09, 2.84, 0.76], [4.65, 12.72, 5.08]]}}, "density": {"method": "The volume that VASP's r²SCAN+rVV10 gave after the learned potential's quench.", "known_error": "It was about 4% under the measured density in 32 chalcogenide glasses and films.", "g_per_cm3": 4.91}, "thermal_conductivity": {"method": "Calculated by the harmonic theory of Allen and Feldman, in r²SCAN+rVV10 without spin, by our plane-wave PAW DFT code. That relaxed the cell's atoms again at its volume, to 0.003 eV/Å, and found its force constants by perturbation theory, at 300 eV and Γ. They were interpolated to 4×4×4 wavevectors, with the long-ranged forces of the Born charges. A mode's diffusivity sums its couplings to the others by the heat flux, and we gave that sum's delta function a Gaussian's standard deviation of 0.37 meV, which is four spacings of the lower half of the modes. The modes have Bose–Einstein statistics, and the structure is frozen at every temperature. Anharmonicity, the long free paths of sound waves, any electrons' heat and a film's interfaces are left out.", "known_error": "It usually reads low, and it failed its check on changes. For about 35 chalcogenide glasses and films at room temperature, it gave a median of about 0.75 of the measured value, and 0.6 to 1.15 for eight in ten. Most bulk selenides read about 0.7, as did Ge₂Sb₂Te₅, the best-measured film, while one laboratory's films and two Te-rich glasses mostly read high. It followed the changes among bulk Ge–Ga–Se glasses, but among like tellurides it did worse than assuming none. Other temperatures are unchecked, and many such glasses soften or crystallise below 600 K.", "at_300_k_w_per_m_k": 0.14, "along_x_y_and_z_at_300_k_w_per_m_k": [0.134, 0.155, 0.132], "by_temperature_w_per_m_k": {"100 K": 0.13, "150 K": 0.136, "200 K": 0.138, "250 K": 0.14, "300 K": 0.14, "400 K": 0.141, "500 K": 0.141, "600 K": 0.142}}, "dielectric_response": {"method": "Perturbation theory in r²SCAN+rVV10 by our DFT code, on one shifted k-point, with the ions' part from the harmonic modes at Γ. One soft mode can dominate that part in a cell.", "known_error": "These weren't checked against measurements, and defect levels in a quenched cell's gap can inflate them. In 99 chalcogenide cells the electronic constant was a median 6% above that of a method in VASP, and the static one 9%. In this cell, the program warned that the k-points may be too few for this response.", "electronic_dielectric_constant": 10.9, "static_dielectric_constant": 15.1, "mean_born_charges_e": {"As": 0.87, "Ge": 2.36, "Se": -1.51, "Te": -0.74}}, "run_times": ["r²SCAN+rVV10 relaxation, perturbation theory with a field and Allen–Feldman sums in our DFT code (96 atoms): 1,064 s on 16 vCPUs (AMD EPYC)."]}